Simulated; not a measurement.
{"formula": "FeAlF6", "space_group": "R-3", "property": "surface energy and band edges", "of": {"face": "(1 0 -1 4)", "termination": "F, with F at 0.09 Å and FeAlF2 at 1.08 Å beneath it as cut"}, "method": {"name": "r²SCAN+U (U = 2.5 eV on Fe) on a slab, with HSE06 for the band edges that are marked so", "program": "dft", "known_error": "Magnets with a gap are untested, and on ten faces of other crystals ionisation energies were on average 0.8 eV too low in r²SCAN and 0.4 eV off in HSE06, and up to 1.7 and 1.1 too low. No slab in those tests had a U."}, "notes": ["The slab was started in the crystal's magnetic order, and no other was tried at the face.", "The band edges are the crystal's own, and leave out the face's states in the gap.", "The moments are sizes, for each element's outermost atoms, however deep those lie. Each is within a sphere whose radius is about 0.4 of its atom's shortest bond, so a change in that bond at the face changes the value by that alone.", "The cut breaks 5.6 Al–F (1.81 Å) and 5.6 Fe–F (1.94 Å) bonds per nm², for the two new faces together.", "With a U, the d or f electrons at a face may have several states, and no other was sought.", "The slab is bare and stoichiometric. A learned potential (PET-OMat) chose its cut and starting positions, from which r²SCAN+U relaxed it, with its middle held. A reconstruction may have been missed.", "The remaining notes are on the crystal's structure and ground state.", "In our tests on five chlorides and bromides, the gap in r²SCAN with a U was up to 1.5 eV too narrow. We have tested no fluoride, whose gap may be several eV too narrow.", "r²SCAN+U can choose the wrong magnetic order, or give one to a crystal that really has none."], "structure": {"cell": {"a": 4.987, "c": 12.973}, "sites": [["Fe", "3a", 0, 0, 0], ["Al", "3b", 0, 0, 0.5], ["F", "18f", 0.013, 0.4046, 0.247]], "relaxed_in": "r²SCAN+U (U = 2.5 eV on Fe)", "starting_structure": "a calculated one from the Alexandria database", "slab": {"atoms": 112, "thickness_A": 18.2, "surface_cell": {"a": 4.99, "b": 14.4, "gamma": 90.0}}}, "values": {"surface_energy_J_per_m2": 0.96, "ionisation_energy_eV": 11.99, "electron_affinity_eV": 7.76, "ionisation_energy_hse06_eV": 13.07, "electron_affinity_hse06_eV": 7.45, "gap_at_face_eV": 2.63, "filled_surface_states_above_valence_top_eV": 1.59, "tensile_surface_stress_averaged_over_directions_N_per_m": -0.2, "outer_atoms_move_out_from_slab_middle_A": {"F": 0.33}, "moment_within_spheres_of_topmost_atoms_μB": {"Fe": 3.84}, "their_moment_within_spheres_in_the_crystal_μB": {"Fe": 4.13}}, "ground_state": {"method": "r²SCAN+U", "program": "dft", "energy_above_hull_meV_per_atom": 13, "magnetic_order": "antiferromagnetic"}, "run_times": {"this_property": ["The learned potential PET-OMat, first guess at the structure, which DFT may not use (16 atoms): 10 s on 4 vCPUs (AMD EPYC).", "The learned potential PET-OMat, screening and relaxations of candidate slabs, 4 runs: from 2.2 min (at most 96 atoms, 1 face) to 11 min (at most 96 atoms, 10 faces) on 16 vCPUs, summing to 21 min.", "r²SCAN+U relaxation in a fixed cell, 6 runs (spin-polarised, cell with vacuum): from 46 s (80 atoms, 4 k-points, 7 steps) to 2.3 min (112 atoms, 8 k-points, 5 steps) on 16 vCPUs (AMD EPYC), summing to 9.0 min.", "r²SCAN+U single point, 9 runs (spin-polarised, cell with vacuum): from 17 s (48 atoms, 6 k-points) to 2.2 min (128 atoms, 9 k-points) on 16 vCPUs (AMD EPYC), summing to 8.1 min.", "r²SCAN+U single point, 3 runs (16 atoms, spin-polarised): from 17 s (70 k-points) to 26 s (90 k-points) on 4 vCPUs (AMD EPYC), summing to 65 s.", "r²SCAN+U single point with band energies, 3 runs (spin-polarised, cell with vacuum): from 1.8 min (80 atoms, 10 k-points, bands at 22 k-points) to 3.9 min (128 atoms, 9 k-points, bands at 17 k-points) on 16 vCPUs (AMD EPYC), summing to 9.1 min.", "r²SCAN+U single point with band energies, 2 runs (16 atoms, bands at 1 k-point, spin-polarised): 7 s (32 k-points) and 8 s (49 k-points) on 4 vCPUs (AMD EPYC).", "HSE06 single point (16 atoms, 32 k-points, spin-polarised): 13 s on 16 vCPUs (AMD EPYC).", "HSE06 single point, 3 runs (spin-polarised, cell with vacuum): from 2.5 min (48 atoms, 6 k-points) to 3.4 min (80 atoms, 4 k-points) on 16 vCPUs (AMD EPYC), summing to 8.9 min.", "Together these used 15 vCPU-hours.", "These runs were for 3 cuts of its faces together."]}}